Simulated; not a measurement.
{"formula": "SrAu2Ga2Sn", "space_group": "P-3m1", "property": "Bader charges", "method": {"name": "r²SCAN, with Bader's analysis of the density", "program": "our DFT code", "known_error": "In our tests on over 100 crystals, our DFT code's and VASP's mean charges of an element differed by 0.01 e in the median, and by about 0.3 e at most, in perchlorates, where our DFT code's match a calculation with all the electrons."}, "notes": ["A Bader charge is not an oxidation state: in a salt it's usually smaller, and in an alloy it also counts how the atoms share the space.", "Our own script averages the atoms' charges, and gives any maximum of the density on a bond between two like atoms of a non-metal or metalloid to those atoms.", "Electrons between the atoms, as in an electride, count as an atom's unless the density has a maximum there.", "The values leave out spin–orbit coupling.", "The remaining notes are on the crystal's structure and ground state.", "r²SCAN puts grey tin, the reference for Sn, about 0.1 eV per atom too far below white tin, the metal (against the real difference in Mehl et al., arXiv:2010.07168). So a metal's formation energy can be about 0.1 eV too high for each Sn atom, as our fit to measured intermetallics also finds, with a wide scatter. That changes its energy above the hull only where elemental Sn is a competing phase."], "values": {"mean_charges_e": {"Sr": 1.42, "Au": -1.07, "Ga": 0.18, "Sn": 0.37}, "mean_basin_volumes_Å3": {"Sr": 19.4, "Au": 27.6, "Ga": 19.4, "Sn": 22.3}}, "structure": {"cell": {"a": 4.5, "c": 7.745}, "sites": [["Sr", "1a", 0, 0, 0], ["Au", "2d", "1/3", "2/3", 0.2911], ["Ga", "2d", "1/3", "2/3", 0.7346], ["Sn", "1b", 0, 0, 0.5]], "relaxed_in": "r²SCAN", "starting_structure": "a calculated one from the Alexandria database"}, "ground_state": {"method": "r²SCAN", "program": "our DFT code", "energy_above_hull_meV_per_atom": 112, "magnetic_order": "none"}, "run_times": {"this_property": ["Our DFT code, r²SCAN single point with Bader charges (6 atoms, 847 k-points): 10 s on 4 vCPUs (AMD EPYC)."]}}